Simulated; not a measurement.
{"material": "amorphous Ti₀.₈Ca₀.₂O₁.₈ on GaN", "family": "amorphous insulators on GaN and silicon carbide", "design": {"channel": "GaN", "host": "Ti", "guest": "Ca", "share": 0.2, "nitrogen": 0}, "what": "one periodic stack of amorphous Ti₀.₈Ca₀.₂O₁.₈ and GaN(0001), with two interfaces", "formula": "Ca8Ga120Ti32H18N120O81", "method": "Quenched from the melt with the learned potential PET-MAD, and partly relaxed in r²SCAN with the channel's inner planes held. The barriers use this stack's line-up, HSE06 edges for the channel, and dielectric-dependent PBE0 edges for the vibrating glass. The channel is two mirrored halves, whose backs are capped with hydrogen and face each other across a gap.", "check_against_measurements": {"summary": "Barriers for holes were compared with 18 photoemission values from three groups, mostly of simple oxides on GaN. A change of insulator within one group's values was 0.63 eV off, against 1.03 eV for predicting no change, but among the metal oxides alone it was hardly better than predicting no change. Barriers for electrons failed the same check (1.6 eV off, no better than no change), and oxynitrides, the interface's own dipole and the other properties are unchecked.", "properties": {"barrier for holes": {"bar": "missed, with an error in a change of 0.63 eV, where 0.5 was allowed and predicting no change gives 1.03", "least_change_taken_as_resolved": "0.65 eV"}}, "failed": {"barrier for electrons": "an error in a change of 1.63 eV, against a bar of 0.50 and 1.60 for predicting no change"}}, "known_limit": "Against 12 measured cases on GaN and SiC, ten of this method's conduction edges were within about 0.8 eV, as often high as low. MgO's was about 3 eV too low, and that of an oxide of Al and Ti 1.5 eV too high. So a change in the barrier for electrons between insulators was no better than predicting none.", "caveats": ["By our own rule, a cell is partly crystallised if its cations' strongest Bragg peak is over half a perfect crystal's. Glassy ones have 0.15 to 0.4 of it, and some lie between.", "The hybrid's gaps of these glasses can miss those of real films by about 2 eV either way. Silica's is 9.9 eV against a measured 8.9 (Afanas'ev and Stesmans, 2000), and MgO's barriers on GaN are 2.3 eV for holes and 0.1 for electrons, against a measured 1.2 and 2.8 (Supardan and colleagues, 2019)."], "against_photoemission": "This very pair wasn't compared. In the check's TiO₂ on GaN, the insulator's conduction edge over the channel's valence edge is 0.53 eV above one group's measured value, and the barrier for holes is 0.34 eV above one group's measured value. This design may miss by another amount.", "quench_ps": 13.8, "partly_crystallised": false, "strongest_bragg_peak_of_the_cations": 0.316, "barriers_ev": {"electrons": 0.822, "holes": 0.947}, "r2scan_gap_at_one_k_point_ev": 2.347, "largest_force_left_ev_angstrom": 0.365, "structure_from_learned_potential": {"lattice_angstrom": [[9.567, 5.524, 0.0], [-9.567, 5.524, 0.0], [0.0, 0.0, 45.87]], "sites_fractional": [["Ga", 0.998, 0.4947, 0.6117], ["Ga", 0.1657, 0.8348, 0.6129], ["Ga", 0.0046, 0.9999, 0.6119], ["Ga", 0.1646, 0.3306, 0.6104], ["Ga", 0.3279, 0.6605, 0.6117], ["Ga", 0.3337, 0.166, 0.6119], ["Ga", 0.4948, 0.4974, 0.6125], ["Ga", 0.6659, 0.8313, 0.6048], ["Ga", 0.4972, 0.9999, 0.612], ["Ga", 0.6677, 0.3289, 0.6132], ["Ga", 0.8383, 0.6692, 0.6135], ["Ga", 0.8302, 0.1653, 0.611], ["N", 0.164, 0.6665, 0.5983], ["N", 0.3317, 0.9987, 0.5975], ["N", 0.168, 0.1656, 0.597], ["N", 0.3316, 0.4978, 0.5966], ["N", 0.4976, 0.8311, 0.5984], ["N", 0.5022, 0.3338, 0.5987], ["N", 0.667, 0.6638, 0.5988], ["N", 0.8348, 0.9985, 0.5982], ["N", 0.6636, 0.1628, 0.597], ["N", 0.8317, 0.4996, 0.599], ["N", 0.0002, 0.8328, 0.5972], ["N", 0.9971, 0.3289, 0.5966], ["Ga", 0.1658, 0.6669, 0.5556], ["Ga", 0.3325, 0.9998, 0.5553], ["Ga", 0.1674, 0.1667, 0.5549], ["Ga", 0.3331, 0.4995, 0.5548], ["Ga", 0.4978, 0.8332, 0.5546], ["Ga", 0.5004, 0.333, 0.5558], ["Ga", 0.667, 0.6641, 0.5549], ["Ga", 0.8357, 0.0018, 0.5545], ["Ga", 0.6661, 0.1666, 0.555], ["Ga", 0.833, 0.4997, 0.5559], ["Ga", 0.0005, 0.8332, 0.5552], ["Ga", 0.0, 0.3333, 0.5547], ["N", 0.0, 0.5, 0.5411], ["N", 0.1667, 0.8333, 0.5411], ["N", 0.0, 0.0, 0.5411], ["N", 0.1667, 0.3333, 0.5411], ["N", 0.3333, 0.6667, 0.5411], ["N", 0.3333, 0.1667, 0.5411], ["N", 0.5, 0.5, 0.5411], ["N", 0.6667, 0.8333, 0.5411], ["N", 0.5, 0.0, 0.5411], ["N", 0.6667, 0.3333, 0.5411], ["N", 0.8333, 0.6667, 0.5411], ["N", 0.8333, 0.1667, 0.5411], ["Ga", 0.0, 0.5, 0.4984], ["Ga", 0.1667, 0.8333, 0.4984], ["Ga", 0.0, 0.0, 0.4984], ["Ga", 0.1667, 0.3333, 0.4984], ["Ga", 0.3333, 0.6667, 0.4984], ["Ga", 0.3333, 0.1667, 0.4984], ["Ga", 0.5, 0.5, 0.4984], ["Ga", 0.6667, 0.8333, 0.4984], ["Ga", 0.5, 0.0, 0.4984], ["Ga", 0.6667, 0.3333, 0.4984], ["Ga", 0.8333, 0.6667, 0.4984], ["Ga", 0.8333, 0.1667, 0.4984], ["N", 0.1667, 0.6667, 0.4845], ["N", 0.3333, 1.0, 0.4845], ["N", 0.1667, 0.1667, 0.4845], ["N", 0.3333, 0.5, 0.4845], ["N", 0.5, 0.8333, 0.4845], ["N", 0.5, 0.3333, 0.4845], ["N", 0.6667, 0.6667, 0.4845], ["N", 0.8333, 1.0, 0.4845], ["N", 0.6667, 0.1667, 0.4845], ["N", 0.8333, 0.5, 0.4845], ["N", 0.0, 0.8333, 0.4845], ["N", 1.0, 0.3333, 0.4845], ["Ga", 0.1667, 0.6667, 0.4418], ["Ga", 0.3333, 1.0, 0.4418], ["Ga", 0.1667, 0.1667, 0.4418], ["Ga", 0.3333, 0.5, 0.4418], ["Ga", 0.5, 0.8333, 0.4418], ["Ga", 0.5, 0.3333, 0.4418], ["Ga", 0.6667, 0.6667, 0.4418], ["Ga", 0.8333, 1.0, 0.4418], ["Ga", 0.6667, 0.1667, 0.4418], ["Ga", 0.8333, 0.5, 0.4418], ["Ga", 0.0, 0.8333, 0.4418], ["Ga", 1.0, 0.3333, 0.4418], ["N", 0.0, 0.5, 0.4279], ["N", 0.1667, 0.8333, 0.4279], ["N", 0.0, 0.0, 0.4279], ["N", 0.1667, 0.3333, 0.4279], ["N", 0.3333, 0.6667, 0.4279], ["N", 0.3333, 0.1667, 0.4279], ["N", 0.5, 0.5, 0.4279], ["N", 0.6667, 0.8333, 0.4279], ["N", 0.5, 0.0, 0.4279], ["N", 0.6667, 0.3333, 0.4279], ["N", 0.8333, 0.6667, 0.4279], ["N", 0.8333, 0.1667, 0.4279], ["Ga", 0.0, 0.5, 0.3852], ["Ga", 0.1667, 0.8333, 0.3852], ["Ga", 0.0, 0.0, 0.3852], ["Ga", 0.1667, 0.3333, 0.3852], ["Ga", 0.3333, 0.6667, 0.3852], ["Ga", 0.3333, 0.1667, 0.3852], ["Ga", 0.5, 0.5, 0.3852], ["Ga", 0.6667, 0.8333, 0.3852], ["Ga", 0.5, 0.0, 0.3852], ["Ga", 0.6667, 0.3333, 0.3852], ["Ga", 0.8333, 0.6667, 0.3852], ["Ga", 0.8333, 0.1667, 0.3852], ["N", 0.1667, 0.6667, 0.3712], ["N", 0.3333, 1.0, 0.3712], ["N", 0.1667, 0.1667, 0.3712], ["N", 0.3333, 0.5, 0.3712], ["N", 0.5, 0.8333, 0.3712], ["N", 0.5, 0.3333, 0.3712], ["N", 0.6667, 0.6667, 0.3712], ["N", 0.8333, 1.0, 0.3712], ["N", 0.6667, 0.1667, 0.3712], ["N", 0.8333, 0.5, 0.3712], ["N", 0.0, 0.8333, 0.3712], ["N", 1.0, 0.3333, 0.3712], ["H", 0.3333, 1.0, 0.349], ["H", 0.1667, 0.1667, 0.349], ["H", 0.3333, 0.5, 0.349], ["H", 0.5, 0.8333, 0.349], ["H", 0.6667, 0.6667, 0.349], ["H", 0.6667, 0.1667, 0.349], ["H", 0.8333, 0.5, 0.349], ["H", 0.0, 0.8333, 0.349], ["H", 1.0, 0.3333, 0.349], ["Ga", 0.996, 0.5013, 0.9998], ["Ga", 0.1656, 0.8358, 0.0008], ["Ga", 0.9991, 0.0006, 0.9984], ["Ga", 0.1658, 0.3354, 0.0008], ["Ga", 0.3277, 0.67, 0.0039], ["Ga", 0.3328, 0.1675, 0.0007], ["Ga", 0.4931, 0.4952, 0.9981], ["Ga", 0.6568, 0.8311, 0.9968], ["Ga", 0.4994, 0.0016, 0.0016], ["Ga", 0.668, 0.3373, 0.9999], ["Ga", 0.8348, 0.6703, 0.9988], ["Ga", 0.8362, 0.1697, 1.0], ["N", 0.158, 0.667, 0.0153], ["N", 0.3325, 0.0012, 0.015], ["N", 0.1647, 0.1664, 0.0137], ["N", 0.3324, 0.5023, 0.014], ["N", 0.4994, 0.8357, 0.0153], ["N", 0.4998, 0.3344, 0.0141], ["N", 0.6624, 0.6654, 0.0109], ["N", 0.8285, 0.9964, 0.0121], ["N", 0.6694, 0.1704, 0.0134], ["N", 0.8307, 0.5037, 0.0143], ["N", 0.9978, 0.8367, 0.014], ["N", 0.0001, 0.3367, 0.0143], ["Ga", 0.1645, 0.6666, 0.0572], ["Ga", 0.3332, 0.0, 0.057], ["Ga", 0.1661, 0.1659, 0.0564], ["Ga", 0.3338, 0.4998, 0.0567], ["Ga", 0.5013, 0.8343, 0.0571], ["Ga", 0.5004, 0.3337, 0.0564], ["Ga", 0.6661, 0.6666, 0.0551], ["Ga", 0.8325, 0.9988, 0.0555], ["Ga", 0.6675, 0.1677, 0.0563], ["Ga", 0.8331, 0.5008, 0.0564], ["Ga", 0.9996, 0.8339, 0.0563], ["Ga", 0.0001, 0.3341, 0.0566], ["N", 0.0, 0.5, 0.0706], ["N", 0.1667, 0.8333, 0.0706], ["N", 0.0, 0.0, 0.0706], ["N", 0.1667, 0.3333, 0.0706], ["N", 0.3333, 0.6667, 0.0706], ["N", 0.3333, 0.1667, 0.0706], ["N", 0.5, 0.5, 0.0706], ["N", 0.6667, 0.8333, 0.0706], ["N", 0.5, 0.0, 0.0706], ["N", 0.6667, 0.3333, 0.0706], ["N", 0.8333, 0.6667, 0.0706], ["N", 0.8333, 0.1667, 0.0706], ["Ga", 0.0, 0.5, 0.1132], ["Ga", 0.1667, 0.8333, 0.1132], ["Ga", 0.0, 0.0, 0.1132], ["Ga", 0.1667, 0.3333, 0.1132], ["Ga", 0.3333, 0.6667, 0.1132], ["Ga", 0.3333, 0.1667, 0.1132], ["Ga", 0.5, 0.5, 0.1132], ["Ga", 0.6667, 0.8333, 0.1132], ["Ga", 0.5, 0.0, 0.1132], ["Ga", 0.6667, 0.3333, 0.1132], ["Ga", 0.8333, 0.6667, 0.1132], ["Ga", 0.8333, 0.1667, 0.1132], ["N", 0.1667, 0.6667, 0.1272], ["N", 0.3333, 1.0, 0.1272], ["N", 0.1667, 0.1667, 0.1272], ["N", 0.3333, 0.5, 0.1272], ["N", 0.5, 0.8333, 0.1272], ["N", 0.5, 0.3333, 0.1272], ["N", 0.6667, 0.6667, 0.1272], ["N", 0.8333, 1.0, 0.1272], ["N", 0.6667, 0.1667, 0.1272], ["N", 0.8333, 0.5, 0.1272], ["N", 0.0, 0.8333, 0.1272], ["N", 1.0, 0.3333, 0.1272], ["Ga", 0.1667, 0.6667, 0.1699], ["Ga", 0.3333, 1.0, 0.1699], ["Ga", 0.1667, 0.1667, 0.1699], ["Ga", 0.3333, 0.5, 0.1699], ["Ga", 0.5, 0.8333, 0.1699], ["Ga", 0.5, 0.3333, 0.1699], ["Ga", 0.6667, 0.6667, 0.1699], ["Ga", 0.8333, 1.0, 0.1699], ["Ga", 0.6667, 0.1667, 0.1699], ["Ga", 0.8333, 0.5, 0.1699], ["Ga", 0.0, 0.8333, 0.1699], ["Ga", 1.0, 0.3333, 0.1699], ["N", 0.0, 0.5, 0.1838], ["N", 0.1667, 0.8333, 0.1838], ["N", 0.0, 0.0, 0.1838], ["N", 0.1667, 0.3333, 0.1838], ["N", 0.3333, 0.6667, 0.1838], ["N", 0.3333, 0.1667, 0.1838], ["N", 0.5, 0.5, 0.1838], ["N", 0.6667, 0.8333, 0.1838], ["N", 0.5, 0.0, 0.1838], ["N", 0.6667, 0.3333, 0.1838], ["N", 0.8333, 0.6667, 0.1838], ["N", 0.8333, 0.1667, 0.1838], ["Ga", 0.0, 0.5, 0.2265], ["Ga", 0.1667, 0.8333, 0.2265], ["Ga", 0.0, 0.0, 0.2265], ["Ga", 0.1667, 0.3333, 0.2265], ["Ga", 0.3333, 0.6667, 0.2265], ["Ga", 0.3333, 0.1667, 0.2265], ["Ga", 0.5, 0.5, 0.2265], ["Ga", 0.6667, 0.8333, 0.2265], ["Ga", 0.5, 0.0, 0.2265], ["Ga", 0.6667, 0.3333, 0.2265], ["Ga", 0.8333, 0.6667, 0.2265], ["Ga", 0.8333, 0.1667, 0.2265], ["N", 0.1667, 0.6667, 0.2404], ["N", 0.3333, 1.0, 0.2404], ["N", 0.1667, 0.1667, 0.2404], ["N", 0.3333, 0.5, 0.2404], ["N", 0.5, 0.8333, 0.2404], ["N", 0.5, 0.3333, 0.2404], ["N", 0.6667, 0.6667, 0.2404], ["N", 0.8333, 1.0, 0.2404], ["N", 0.6667, 0.1667, 0.2404], ["N", 0.8333, 0.5, 0.2404], ["N", 0.0, 0.8333, 0.2404], ["N", 1.0, 0.3333, 0.2404], ["H", 0.3333, 1.0, 0.2627], ["H", 0.1667, 0.1667, 0.2627], ["H", 0.3333, 0.5, 0.2627], ["H", 0.5, 0.8333, 0.2627], ["H", 0.6667, 0.6667, 0.2627], ["H", 0.6667, 0.1667, 0.2627], ["H", 0.8333, 0.5, 0.2627], ["H", 0.0, 0.8333, 0.2627], ["H", 1.0, 0.3333, 0.2627], ["O", 0.5831, 0.4784, 0.84], ["O", 0.7206, 0.5742, 0.7861], ["O", 0.855, 0.0757, 0.9083], ["O", 0.4235, 0.6716, 0.7661], ["O", 0.6772, 0.3582, 0.9591], ["O", 0.3216, 0.7224, 0.8679], ["Ca", 0.9829, 0.2342, 0.7905], ["O", 0.8139, 0.5967, 0.8678], ["O", 0.5827, 0.5702, 0.7406], ["O", 0.0045, 0.0129, 0.9564], ["Ca", 0.1511, 0.655, 0.6796], ["O", 0.6375, 0.7119, 0.8823], ["Ti", 0.7829, 0.9124, 0.8861], ["O", 0.2717, 0.0267, 0.8085], ["O", 0.0, 0.4668, 0.6509], ["Ti", 0.1675, 0.0956, 0.8262], ["Ti", 0.3332, 0.5075, 0.6746], ["O", 0.3145, 0.6364, 0.6509], ["Ca", 0.0079, 0.2318, 0.8687], ["Ti", 0.4804, 0.1926, 0.8448], ["Ti", 0.0002, 0.1631, 0.9397], ["O", 0.1853, 0.0256, 0.6967], ["O", 0.4936, 0.173, 0.9183], ["O", 0.48, 0.5013, 0.6522], ["O", 0.3985, 0.0209, 0.8627], ["O", 0.9177, 0.0816, 0.7475], ["O", 0.1679, 0.6695, 0.747], ["O", 0.0283, 0.7403, 0.706], ["O", 0.8754, 0.8743, 0.7042], ["Ti", 0.3557, 0.9244, 0.8014], ["O", 0.8742, 0.6949, 0.9587], ["O", 0.6739, 0.4966, 0.9157], ["O", 0.3341, 0.1647, 0.6527], ["O", 0.4029, 0.8817, 0.9146], ["O", 0.0321, 0.4611, 0.858], ["O", 0.6659, 0.3042, 0.6528], ["Ti", 0.8588, 0.5122, 0.9334], ["Ti", 0.0556, 0.0367, 0.7597], ["Ti", 0.8235, 0.3804, 0.8631], ["O", 0.2033, 0.1939, 0.7584], ["O", 0.1481, 0.2719, 0.8277], ["O", 0.1149, 0.7553, 0.8613], ["Ca", 0.8379, 0.7028, 0.74], ["O", 0.1731, 0.8787, 0.9614], ["Ti", 0.7605, 0.5649, 0.8239], ["O", 0.1329, 0.274, 0.9097], ["O", 0.0104, 0.1645, 0.6922], ["O", 0.5542, 0.1277, 0.8159], ["Ti", 0.2478, 0.6145, 0.7796], ["Ti", 0.1791, 0.1674, 0.6768], ["O", 0.3146, 0.8677, 0.7038], ["Ti", 0.5915, 0.5262, 0.8804], ["Ti", 0.9634, 0.7839, 0.8656], ["Ti", 0.4963, 0.734, 0.8513], ["O", 0.1455, 0.4377, 0.7708], ["O", 0.4841, 0.0022, 0.652], ["Ti", 0.3564, 0.0223, 0.9404], ["O", 0.0, 0.6768, 0.9148], ["Ca", 0.6923, 0.1544, 0.9269], ["O", 0.0659, 0.8749, 0.7551], ["O", 0.6143, 0.9161, 0.8682], ["Ti", 0.2863, 0.8737, 0.8842], ["Ti", 0.172, 0.6241, 0.8434], ["O", 0.203, 0.7318, 0.8067], ["Ti", 0.0175, 0.8246, 0.9343], ["Ti", 0.186, 0.8286, 0.7356], ["Ti", 0.3442, 0.4188, 0.8281], ["Ti", 0.8006, 0.8785, 0.8097], ["Ti", 0.6851, 0.1698, 0.6771], ["O", 0.758, 0.816, 0.7728], ["O", 0.4944, 0.0058, 0.9615], ["O", 0.8274, 0.4461, 0.8248], ["O", 0.8643, 0.1801, 0.9599], ["O", 0.8365, 0.2904, 0.6973], ["O", 0.158, 0.3176, 0.6503], ["O", 0.1594, 0.3208, 0.9607], ["O", 0.4131, 0.6159, 0.7041], ["O", 0.3128, 0.3273, 0.6955], ["O", 0.8401, 0.3803, 0.9055], ["Ca", 0.3112, 0.4213, 0.7408], ["O", 0.45, 0.4417, 0.9587], ["O", 0.3616, 0.9177, 0.7631], ["O", 0.8704, 0.7093, 0.6528], ["O", 0.9154, 0.8529, 0.8998], ["O", 0.0065, 0.0283, 0.7993], ["O", 0.7642, 0.0361, 0.8069], ["O", 0.144, 0.4529, 0.696], ["O", 0.6195, 0.7413, 0.8214], ["O", 0.2072, 0.9449, 0.91], ["O", 0.6219, 0.3013, 0.8674], ["O", 0.168, 0.8479, 0.6534], ["Ti", 0.8541, 0.0267, 0.7102], ["O", 0.0988, 0.9891, 0.8559], ["Ti", 0.6462, 0.0381, 0.8333], ["Ti", 0.3021, 0.4112, 0.9289], ["O", 0.3574, 0.1701, 0.9606], ["O", 0.8637, 0.977, 0.8531], ["O", 0.3582, 0.5871, 0.9209], ["O", 0.9635, 0.4946, 0.9605], ["O", 0.6815, 0.0041, 0.7025], ["Ti", 0.5256, 0.3415, 0.9351], ["Ca", 0.5254, 0.3578, 0.6799], ["Ca", 0.4811, 0.825, 0.7257], ["O", 0.3484, 0.2491, 0.8406], ["O", 0.7899, 0.2039, 0.8547], ["O", 0.4251, 0.3823, 0.9043], ["O", 0.4218, 0.4578, 0.7926], ["O", 0.6019, 0.8131, 0.9575], ["O", 0.5094, 0.1503, 0.6966], ["Ti", 0.5782, 0.6218, 0.7758], ["O", 0.3057, 0.6996, 0.9657], ["O", 0.2779, 0.5624, 0.8212], ["Ti", 0.9989, 0.3296, 0.6751], ["O", 0.0322, 0.005, 0.6515], ["Ti", 0.4354, 0.7621, 0.9395], ["Ti", 0.0006, 0.8441, 0.6759], ["Ti", 0.3577, 0.0167, 0.6773], ["O", 0.8148, 0.1598, 0.6507], ["O", 0.4176, 0.5368, 0.8607], ["O", 0.8849, 0.7703, 0.8273], ["O", 0.4784, 0.8707, 0.8219]]}, "structure_after_r2scan": {"lattice_angstrom": [[9.567, 5.524, 0.0], [-9.567, 5.524, 0.0], [0.0, 0.0, 45.87]], "sites_fractional": [["Ga", 1.0, 0.4956, 0.612], ["Ga", 0.1681, 0.8357, 0.6127], ["Ga", 0.0068, 0.0009, 0.6118], ["Ga", 0.1663, 0.3313, 0.6106], ["Ga", 0.3301, 0.6609, 0.6121], ["Ga", 0.3359, 0.1673, 0.612], ["Ga", 0.4967, 0.4981, 0.6128], ["Ga", 0.6675, 0.8323, 0.6053], ["Ga", 0.4993, 0.0008, 0.612], ["Ga", 0.6696, 0.3301, 0.6134], ["Ga", 0.8405, 0.6703, 0.6133], ["Ga", 0.832, 0.1662, 0.6112], ["N", 0.1662, 0.667, 0.5984], ["N", 0.334, 0.0002, 0.5976], ["N", 0.1702, 0.1667, 0.5971], ["N", 0.3334, 0.4985, 0.5968], ["N", 0.4991, 0.8318, 0.5985], ["N", 0.5041, 0.3347, 0.5987], ["N", 0.6688, 0.6648, 0.5989], ["N", 0.8366, 0.9994, 0.5983], ["N", 0.6656, 0.164, 0.5971], ["N", 0.834, 0.5004, 0.5991], ["N", 0.0025, 0.834, 0.5972], ["N", 0.999, 0.3299, 0.5968], ["Ga", 0.1661, 0.6669, 0.5557], ["Ga", 0.3328, 0.0, 0.5554], ["Ga", 0.1677, 0.167, 0.555], ["Ga", 0.3332, 0.4996, 0.555], ["Ga", 0.498, 0.8333, 0.5548], ["Ga", 0.5007, 0.3332, 0.5559], ["Ga", 0.6671, 0.6643, 0.5551], ["Ga", 0.8358, 0.0019, 0.5547], ["Ga", 0.6663, 0.1668, 0.5552], ["Ga", 0.8333, 0.4998, 0.556], ["Ga", 0.0007, 0.8333, 0.5553], ["Ga", 0.0003, 0.3334, 0.5549], ["N", 0.0, 0.5, 0.5411], ["N", 0.1667, 0.8333, 0.5411], ["N", 0.0, 0.0, 0.5411], ["N", 0.1667, 0.3333, 0.5411], ["N", 0.3333, 0.6667, 0.5411], ["N", 0.3333, 0.1667, 0.5411], ["N", 0.5, 0.5, 0.5411], ["N", 0.6667, 0.8333, 0.5411], ["N", 0.5, 0.0, 0.5411], ["N", 0.6667, 0.3333, 0.5411], ["N", 0.8333, 0.6667, 0.5411], ["N", 0.8333, 0.1667, 0.5411], ["Ga", 0.0, 0.5, 0.4984], ["Ga", 0.1667, 0.8333, 0.4984], ["Ga", 0.0, 0.0, 0.4984], ["Ga", 0.1667, 0.3333, 0.4984], ["Ga", 0.3333, 0.6667, 0.4984], ["Ga", 0.3333, 0.1667, 0.4984], ["Ga", 0.5, 0.5, 0.4984], ["Ga", 0.6667, 0.8333, 0.4984], ["Ga", 0.5, 0.0, 0.4984], ["Ga", 0.6667, 0.3333, 0.4984], ["Ga", 0.8333, 0.6667, 0.4984], ["Ga", 0.8333, 0.1667, 0.4984], ["N", 0.1667, 0.6667, 0.4845], ["N", 0.3333, 1.0, 0.4845], ["N", 0.1667, 0.1667, 0.4845], ["N", 0.3333, 0.5, 0.4845], ["N", 0.5, 0.8333, 0.4845], ["N", 0.5, 0.3333, 0.4845], ["N", 0.6667, 0.6667, 0.4845], ["N", 0.8333, 1.0, 0.4845], ["N", 0.6667, 0.1667, 0.4845], ["N", 0.8333, 0.5, 0.4845], ["N", 0.0, 0.8333, 0.4845], ["N", 1.0, 0.3333, 0.4845], ["Ga", 0.1667, 0.6667, 0.4418], ["Ga", 0.3333, 1.0, 0.4418], ["Ga", 0.1667, 0.1667, 0.4418], ["Ga", 0.3333, 0.5, 0.4418], ["Ga", 0.5, 0.8333, 0.4418], ["Ga", 0.5, 0.3333, 0.4418], ["Ga", 0.6667, 0.6667, 0.4418], ["Ga", 0.8333, 1.0, 0.4418], ["Ga", 0.6667, 0.1667, 0.4418], ["Ga", 0.8333, 0.5, 0.4418], ["Ga", 0.0, 0.8333, 0.4418], ["Ga", 1.0, 0.3333, 0.4418], ["N", 0.0, 0.5, 0.4279], ["N", 0.1667, 0.8333, 0.4279], ["N", 0.0, 0.0, 0.4279], ["N", 0.1667, 0.3333, 0.4279], ["N", 0.3333, 0.6667, 0.4279], ["N", 0.3333, 0.1667, 0.4279], ["N", 0.5, 0.5, 0.4279], ["N", 0.6667, 0.8333, 0.4279], ["N", 0.5, 0.0, 0.4279], ["N", 0.6667, 0.3333, 0.4279], ["N", 0.8333, 0.6667, 0.4279], ["N", 0.8333, 0.1667, 0.4279], ["Ga", 0.0, 0.5, 0.3852], ["Ga", 0.1667, 0.8333, 0.3852], ["Ga", 0.0, 0.0, 0.3852], ["Ga", 0.1667, 0.3333, 0.3852], ["Ga", 0.3333, 0.6667, 0.3852], ["Ga", 0.3333, 0.1667, 0.3852], ["Ga", 0.5, 0.5, 0.3852], ["Ga", 0.6667, 0.8333, 0.3852], ["Ga", 0.5, 0.0, 0.3852], ["Ga", 0.6667, 0.3333, 0.3852], ["Ga", 0.8333, 0.6667, 0.3852], ["Ga", 0.8333, 0.1667, 0.3852], ["N", 0.1667, 0.6667, 0.3712], ["N", 0.3333, 1.0, 0.3712], ["N", 0.1667, 0.1667, 0.3712], ["N", 0.3333, 0.5, 0.3712], ["N", 0.5, 0.8333, 0.3712], ["N", 0.5, 0.3333, 0.3712], ["N", 0.6667, 0.6667, 0.3712], ["N", 0.8333, 1.0, 0.3712], ["N", 0.6667, 0.1667, 0.3712], ["N", 0.8333, 0.5, 0.3712], ["N", 0.0, 0.8333, 0.3712], ["N", 1.0, 0.3333, 0.3712], ["H", 0.3333, 1.0, 0.349], ["H", 0.1667, 0.1667, 0.349], ["H", 0.3333, 0.5, 0.349], ["H", 0.5, 0.8333, 0.349], ["H", 0.6667, 0.6667, 0.349], ["H", 0.6667, 0.1667, 0.349], ["H", 0.8333, 0.5, 0.349], ["H", 0.0, 0.8333, 0.349], ["H", 1.0, 0.3333, 0.349], ["Ga", 0.9965, 0.5006, 0.9999], ["Ga", 0.1669, 0.8374, 0.0008], ["Ga", 0.9993, 0.0015, 0.9991], ["Ga", 0.1659, 0.3357, 0.0014], ["Ga", 0.3294, 0.672, 0.003], ["Ga", 0.3341, 0.1687, 0.0008], ["Ga", 0.4935, 0.4956, 0.9984], ["Ga", 0.6567, 0.8315, 0.9963], ["Ga", 0.5004, 0.0031, 0.0013], ["Ga", 0.6688, 0.3381, 0.9998], ["Ga", 0.836, 0.6707, 0.9988], ["Ga", 0.8355, 0.1695, 0.9997], ["N", 0.1597, 0.6678, 0.0148], ["N", 0.3338, 0.0025, 0.015], ["N", 0.1662, 0.1675, 0.0139], ["N", 0.3329, 0.5039, 0.0138], ["N", 0.5003, 0.8369, 0.015], ["N", 0.501, 0.3353, 0.0142], ["N", 0.6634, 0.6663, 0.0108], ["N", 0.8282, 0.9966, 0.0122], ["N", 0.67, 0.1715, 0.0135], ["N", 0.832, 0.5043, 0.0142], ["N", 0.999, 0.8372, 0.014], ["N", 0.9997, 0.336, 0.0144], ["Ga", 0.1648, 0.6667, 0.057], ["Ga", 0.3334, 0.0003, 0.057], ["Ga", 0.1664, 0.1661, 0.0565], ["Ga", 0.3338, 0.5003, 0.0566], ["Ga", 0.5013, 0.8344, 0.0569], ["Ga", 0.5006, 0.3338, 0.0564], ["Ga", 0.6663, 0.6669, 0.055], ["Ga", 0.832, 0.9988, 0.0555], ["Ga", 0.6675, 0.1678, 0.0563], ["Ga", 0.8332, 0.5009, 0.0564], ["Ga", 0.9996, 0.8339, 0.0564], ["Ga", 0.9997, 0.3339, 0.0567], ["N", 0.0, 0.5, 0.0706], ["N", 0.1667, 0.8333, 0.0706], ["N", 0.0, 0.0, 0.0706], ["N", 0.1667, 0.3333, 0.0706], ["N", 0.3333, 0.6667, 0.0706], ["N", 0.3333, 0.1667, 0.0706], ["N", 0.5, 0.5, 0.0706], ["N", 0.6667, 0.8333, 0.0706], ["N", 0.5, 0.0, 0.0706], ["N", 0.6667, 0.3333, 0.0706], ["N", 0.8333, 0.6667, 0.0706], ["N", 0.8333, 0.1667, 0.0706], ["Ga", 0.0, 0.5, 0.1132], ["Ga", 0.1667, 0.8333, 0.1132], ["Ga", 0.0, 0.0, 0.1132], ["Ga", 0.1667, 0.3333, 0.1132], ["Ga", 0.3333, 0.6667, 0.1132], ["Ga", 0.3333, 0.1667, 0.1132], ["Ga", 0.5, 0.5, 0.1132], ["Ga", 0.6667, 0.8333, 0.1132], ["Ga", 0.5, 0.0, 0.1132], ["Ga", 0.6667, 0.3333, 0.1132], ["Ga", 0.8333, 0.6667, 0.1132], ["Ga", 0.8333, 0.1667, 0.1132], ["N", 0.1667, 0.6667, 0.1272], ["N", 0.3333, 1.0, 0.1272], ["N", 0.1667, 0.1667, 0.1272], ["N", 0.3333, 0.5, 0.1272], ["N", 0.5, 0.8333, 0.1272], ["N", 0.5, 0.3333, 0.1272], ["N", 0.6667, 0.6667, 0.1272], ["N", 0.8333, 1.0, 0.1272], ["N", 0.6667, 0.1667, 0.1272], ["N", 0.8333, 0.5, 0.1272], ["N", 0.0, 0.8333, 0.1272], ["N", 1.0, 0.3333, 0.1272], ["Ga", 0.1667, 0.6667, 0.1699], ["Ga", 0.3333, 1.0, 0.1699], ["Ga", 0.1667, 0.1667, 0.1699], ["Ga", 0.3333, 0.5, 0.1699], ["Ga", 0.5, 0.8333, 0.1699], ["Ga", 0.5, 0.3333, 0.1699], ["Ga", 0.6667, 0.6667, 0.1699], ["Ga", 0.8333, 1.0, 0.1699], ["Ga", 0.6667, 0.1667, 0.1699], ["Ga", 0.8333, 0.5, 0.1699], ["Ga", 0.0, 0.8333, 0.1699], ["Ga", 1.0, 0.3333, 0.1699], ["N", 0.0, 0.5, 0.1838], ["N", 0.1667, 0.8333, 0.1838], ["N", 0.0, 0.0, 0.1838], ["N", 0.1667, 0.3333, 0.1838], ["N", 0.3333, 0.6667, 0.1838], ["N", 0.3333, 0.1667, 0.1838], ["N", 0.5, 0.5, 0.1838], ["N", 0.6667, 0.8333, 0.1838], ["N", 0.5, 0.0, 0.1838], ["N", 0.6667, 0.3333, 0.1838], ["N", 0.8333, 0.6667, 0.1838], ["N", 0.8333, 0.1667, 0.1838], ["Ga", 0.0, 0.5, 0.2265], ["Ga", 0.1667, 0.8333, 0.2265], ["Ga", 0.0, 0.0, 0.2265], ["Ga", 0.1667, 0.3333, 0.2265], ["Ga", 0.3333, 0.6667, 0.2265], ["Ga", 0.3333, 0.1667, 0.2265], ["Ga", 0.5, 0.5, 0.2265], ["Ga", 0.6667, 0.8333, 0.2265], ["Ga", 0.5, 0.0, 0.2265], ["Ga", 0.6667, 0.3333, 0.2265], ["Ga", 0.8333, 0.6667, 0.2265], ["Ga", 0.8333, 0.1667, 0.2265], ["N", 0.1667, 0.6667, 0.2404], ["N", 0.3333, 1.0, 0.2404], ["N", 0.1667, 0.1667, 0.2404], ["N", 0.3333, 0.5, 0.2404], ["N", 0.5, 0.8333, 0.2404], ["N", 0.5, 0.3333, 0.2404], ["N", 0.6667, 0.6667, 0.2404], ["N", 0.8333, 1.0, 0.2404], ["N", 0.6667, 0.1667, 0.2404], ["N", 0.8333, 0.5, 0.2404], ["N", 0.0, 0.8333, 0.2404], ["N", 1.0, 0.3333, 0.2404], ["H", 0.3333, 1.0, 0.2627], ["H", 0.1667, 0.1667, 0.2627], ["H", 0.3333, 0.5, 0.2627], ["H", 0.5, 0.8333, 0.2627], ["H", 0.6667, 0.6667, 0.2627], ["H", 0.6667, 0.1667, 0.2627], ["H", 0.8333, 0.5, 0.2627], ["H", 0.0, 0.8333, 0.2627], ["H", 1.0, 0.3333, 0.2627], ["O", 0.6111, 0.426, 0.8542], ["O", 0.6939, 0.549, 0.7957], ["O", 0.8545, 0.0708, 0.9082], ["O", 0.4276, 0.6717, 0.7661], ["O", 0.6796, 0.3615, 0.9591], ["O", 0.3329, 0.7369, 0.8676], ["Ca", 0.9789, 0.2395, 0.796], ["O", 0.7894, 0.6615, 0.8687], ["O", 0.6007, 0.5671, 0.7424], ["O", 0.0047, 0.0148, 0.9578], ["Ca", 0.1567, 0.6583, 0.6799], ["O", 0.6092, 0.7274, 0.8905], ["Ti", 0.7822, 0.8968, 0.8904], ["O", 0.2597, 0.0139, 0.8048], ["O", 0.0054, 0.4702, 0.6511], ["Ti", 0.1927, 0.1129, 0.823], ["Ti", 0.339, 0.5105, 0.6752], ["O", 0.3202, 0.6392, 0.6513], ["Ca", 0.0284, 0.1802, 0.8691], ["Ti", 0.5088, 0.2115, 0.8459], ["Ti", 0.9987, 0.1613, 0.9407], ["O", 0.1921, 0.0286, 0.6962], ["O", 0.4941, 0.1782, 0.9174], ["O", 0.4828, 0.5007, 0.6524], ["O", 0.3878, 0.0371, 0.8615], ["O", 0.9196, 0.0766, 0.7475], ["O", 0.17, 0.6736, 0.7476], ["O", 0.0339, 0.7449, 0.7057], ["O", 0.8787, 0.8764, 0.7027], ["Ti", 0.3685, 0.9345, 0.8009], ["O", 0.8774, 0.6916, 0.9588], ["O", 0.6786, 0.4976, 0.9158], ["O", 0.339, 0.168, 0.6527], ["O", 0.4083, 0.8897, 0.9143], ["O", 0.0671, 0.4749, 0.8629], ["O", 0.6699, 0.3075, 0.6531], ["Ti", 0.8635, 0.51, 0.9337], ["Ti", 0.0595, 0.0409, 0.7615], ["Ti", 0.8702, 0.3692, 0.8635], ["O", 0.211, 0.1966, 0.7607], ["O", 0.1578, 0.2768, 0.8272], ["O", 0.1181, 0.7711, 0.8611], ["Ca", 0.848, 0.7117, 0.7379], ["O", 0.1786, 0.881, 0.9615], ["Ti", 0.7683, 0.5691, 0.831], ["O", 0.1346, 0.2639, 0.9108], ["O", 0.0162, 0.1683, 0.6924], ["O", 0.5453, 0.1309, 0.8144], ["Ti", 0.253, 0.6186, 0.7803], ["Ti", 0.1834, 0.1702, 0.6768], ["O", 0.3199, 0.8705, 0.7039], ["Ti", 0.5959, 0.5379, 0.884], ["Ti", 0.975, 0.8264, 0.8614], ["Ti", 0.5108, 0.7533, 0.852], ["O", 0.1471, 0.44, 0.7727], ["O", 0.4891, 0.0055, 0.652], ["Ti", 0.3595, 0.0243, 0.9406], ["O", 0.0023, 0.6723, 0.9152], ["Ca", 0.6892, 0.1493, 0.9244], ["O", 0.0714, 0.8814, 0.7543], ["O", 0.6374, 0.9403, 0.8674], ["Ti", 0.2897, 0.8861, 0.8836], ["Ti", 0.1809, 0.6381, 0.8445], ["O", 0.218, 0.7422, 0.8069], ["Ti", 0.0219, 0.8211, 0.9344], ["Ti", 0.1936, 0.8337, 0.736], ["Ti", 0.342, 0.4279, 0.8269], ["Ti", 0.8055, 0.8833, 0.8103], ["Ti", 0.6896, 0.1727, 0.6772], ["O", 0.7657, 0.8048, 0.7739], ["O", 0.5, 0.016, 0.9614], ["O", 0.8675, 0.4803, 0.8334], ["O", 0.859, 0.1766, 0.9596], ["O", 0.8415, 0.2929, 0.6976], ["O", 0.1612, 0.3188, 0.6504], ["O", 0.1549, 0.3207, 0.9614], ["O", 0.4223, 0.6187, 0.7046], ["O", 0.3159, 0.3293, 0.696], ["O", 0.8462, 0.3784, 0.9045], ["Ca", 0.3142, 0.4221, 0.7423], ["O", 0.4492, 0.4431, 0.9592], ["O", 0.3725, 0.9211, 0.7624], ["O", 0.8752, 0.7095, 0.6526], ["O", 0.931, 0.8691, 0.903], ["O", 0.0107, 0.036, 0.8007], ["O", 0.7625, 0.027, 0.8078], ["O", 0.1503, 0.4564, 0.6961], ["O", 0.6275, 0.7435, 0.8231], ["O", 0.2096, 0.9488, 0.9103], ["O", 0.6631, 0.2162, 0.8636], ["O", 0.1728, 0.8501, 0.6531], ["Ti", 0.8591, 0.0289, 0.71], ["O", 0.1167, 0.0233, 0.8558], ["Ti", 0.6597, 0.0622, 0.8361], ["Ti", 0.2974, 0.4066, 0.93], ["O", 0.3613, 0.174, 0.9606], ["O", 0.8624, 0.9347, 0.8549], ["O", 0.3455, 0.5787, 0.9206], ["O", 0.9668, 0.4904, 0.9605], ["O", 0.6862, 0.0067, 0.7024], ["Ti", 0.5244, 0.341, 0.9358], ["Ca", 0.5293, 0.36, 0.6807], ["Ca", 0.486, 0.829, 0.7265], ["O", 0.3712, 0.2622, 0.8347], ["O", 0.8705, 0.2213, 0.8445], ["O", 0.4271, 0.3862, 0.9054], ["O", 0.4206, 0.4603, 0.7921], ["O", 0.6023, 0.8125, 0.9568], ["O", 0.5141, 0.1524, 0.6967], ["Ti", 0.5877, 0.6201, 0.7773], ["O", 0.3161, 0.709, 0.9647], ["O", 0.2823, 0.5697, 0.8219], ["Ti", 0.0037, 0.3328, 0.6753], ["O", 0.037, 0.0077, 0.6513], ["Ti", 0.4385, 0.759, 0.9372], ["Ti", 0.0062, 0.8462, 0.6751], ["Ti", 0.3621, 0.0194, 0.6773], ["O", 0.8198, 0.1632, 0.6509], ["O", 0.4482, 0.5461, 0.8575], ["O", 0.9086, 0.7716, 0.8237], ["O", 0.4931, 0.8871, 0.8239]]}, "definitions": "The barrier for holes is the channel's valence edge less the insulator's, and that for electrons is the insulator's conduction edge less the channel's. By our own rule, the glass's valence edge passes over one filled level for every 20 anions, which in oxides usually puts it 0.2 to 0.7 eV under the highest, and with nitrogen can put it further. Its conduction edge passes over up to as many empty levels that are spread over fewer than ten atoms.", "run_times": ["r²SCAN and HSE06 on the channel's crystal (4 atoms): 11 s on 16 vCPUs (Intel Xeon).", "melt, quench and vibrations of the glass with PET-MAD, 6 runs (112 atoms): 832 to 1,968 s each on 4 vCPUs (AMD EPYC, Intel Xeon).", "r²SCAN relaxation of the glass in the DFT code, 6 runs (112 atoms): 443 to 1,408 s each on 16 vCPUs (Intel Xeon).", "levels of the glass in the DFT code, once with HSE06 and twice with dielectric-dependent PBE0, 6 runs (112 atoms): 625 to 1,072 s each on 16 vCPUs (Intel Xeon).", "melt and quench of the insulator on the channel with PET-MAD, 10 runs (289 atoms): 631 to 1,719 s each on 16 vCPUs (AMD EPYC, Intel Xeon).", "r²SCAN relaxation of the stack in the DFT code, 10 runs (379 atoms): 411 to 1,084 s each on 16 vCPUs (Intel Xeon)."]}